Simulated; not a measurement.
{"material": "Fd-3m PrMg₂(111) on P6₃/mmc Ta₂AlC(0001)", "family": "joints between two conductors", "design": {"substrate": "Ta2AlC", "film": "PrMg2", "fit": 1}, "method": "One abrupt interface between two stoichiometric slabs in vacuum, at 0 K, with the film strained to the substrate. Indices are on the axes of each space group's standard setting. Each crystal was relaxed beforehand in r²SCAN+rVV10 in VASP. The learned potential PET-MAD ranked its faces and endings, and with D3 chose the arrangement, and but for magnetic metals and some other magnets set the film's thinning and inner displacements and each slab's far face, which DFT holds as they are. r²SCAN+rVV10 in our DFT code (PAW, 480 eV, dipole correction) relaxed up to 6 Å on each side of the interface, and the same atoms of each slab alone, for up to three pairs of endings. The values are those of the pair with the highest work of separation less the cost of its two cuts, which is the potential's less what the bare slabs gain in DFT.", "check_against_measurements": {"summary": "The works were compared with published values for 30 pairs. The 6 pairs of solid elements, whose values rest on estimated surface energies, were 0.27 J/m² off (root mean square), but the 24 of a metal on a carbide, nitride or boride, mostly measured as liquid drops and then raised by 28% (the median by which the solid metals' calculated surface energies exceed their liquids' measured surface tensions), were 1.3 J/m² too high on average, and their differences hardly beat predicting none (1.15 against 1.26 J/m²). The work functions of 41 faces, nearly all of elements, were 0.31 eV off, and 0.11 eV too low on average. Works between other compounds, and the distance, are unchecked. About a fifth of the library was added after this comparison: most of its magnets, ordered alloys and semimetals, every crystal of over 24 atoms, and those with Pr, Nd or a noble gas.", "properties": {"work of separation": {"bar": "missed, with an error in a change of 1.18 J/m², against a bar of 0.45 and 1.44 for predicting no change", "least_change_taken_as_resolved": "1.45 J/m²"}, "contact potential": {"bar": "missed, with an error in a change of 0.41 eV, against a bar of 0.30 and 0.82 for predicting no change", "least_change_taken_as_resolved": "0.45 eV"}}}, "warnings": ["The 4f electrons of Pr are held in the core, as for a trivalent atom, by pslibrary's PAW files with an added f projector that was set by agreement with VASP.", "Nothing tests how far the two crystals would react in time, or whether this interface could be grown. Other faces, endings or oxygen contents can give very different values."], "substrate": {"formula": "Ta2AlC", "space_group": "P6_3/mmc", "lattice_lengths_A": [3.068, 3.068, 13.912], "face": "(0001)", "cells_in_the_ending": 1, "outer_planes_before_relaxing": "Ta, C at 1.3 Å, Ta at 2.5 Å", "on_the_relaxed_bare_face": "each element's outermost atom lies at a depth of 0.0 Å for Ta, 1.2 Å for C and 4.7 Å for Al", "bare_work_function_eV": 5.15}, "film": {"formula": "PrMg2", "space_group": "Fd-3m", "lattice_lengths_A": [8.689, 8.689, 8.689], "face": "(111)", "cells_in_the_ending": 1, "outer_planes_before_relaxing": "Mg₃, Pr at 1.9 Å, Mg at 2.5 Å", "on_the_relaxed_bare_face": "each element's outermost atom lies at a depth of 0.0 Å for Mg and 1.9 Å for Pr", "note": "The lattice lengths are the unstrained crystal's, and the bare levels the strained film's.", "bare_work_function_eV": 3.87}, "fit": "1 cell of PrMg₂(111) on 4 of Ta₂AlC(0001), with [1-10] along [11-20], in 32.6 Å² and 50 atoms; the film is strained by −0.1% and −0.1% in the plane and +0.1% along its normal", "values": {"work_of_separation_J_per_m2": 3.13, "shortest_distance_across_A": 2.97, "contact_potential_eV": -1.28}, "standard_errors": {}, "definitions": {"work_of_separation_J_per_m2": "The energy to part the interface into two relaxed slabs, with the film still strained.", "shortest_distance_across_A": "The shortest distance between an atom of the substrate and one of the film.", "contact_potential_eV": "The film's work function less the substrate's, on the bare faces that join."}, "search": ["the learned potential PET-MAD, with D3's dispersion, relaxed 64 placings of 4 pairs of endings, and has a work of separation of 3.49 J/m² for this one", "Ta₂AlC ends, before relaxing and in one cell of its face, in Ta, C at 1.3 Å, Ta at 2.5 Å", "PrMg₂ ends, before relaxing and in one cell of its face, in Mg₃, Pr at 1.9 Å, Mg at 2.5 Å", "the potential has no spin, and was given La in place of Pr"], "other_endings": ["in the same DFT with PrMg₂ ending in Pr, Mg at 0.6 Å, Pr at 1.3 Å, which ranks 0.12 J/m² behind: contact potential −1.91 eV and work of separation 3.02 J/m², with a bare work function of 3.24 eV for PrMg₂ and Pr–Ta nearest across (its joined cell's furthest atom, of Pr, moved 0.48 Å)", "in the same DFT with Ta₂AlC ending in Al, Ta at 2.2 Å, which ranks 0.63 J/m² behind: contact potential −0.43 eV and work of separation 2.59 J/m², with a bare work function of 4.29 eV for Ta₂AlC and Mg–Al nearest across (its joined cell's furthest atom, of Pr, moved 0.43 Å)"], "bonding": "shortest distance across 2.97 Å (Mg–Ta, the film's atom first); contacts within 1.17 times their covalent radii and 0.7 Å of both atoms' shortest: Mg–Ta 27.6 per nm² at 2.97–3.02 Å", "structure": {"cell_A": [[6.136, 0.0, 0.0], [-3.068, 5.314, 0.0], [0.0, 0.0, 40.32]], "symbols": "Al Ta C Ta Al Ta C Ta Al Ta C Ta Al Ta C Ta Al Ta C Ta Al Ta C Ta Al Ta C Ta Al Ta C Ta Pr Mg Pr Mg Mg Mg Pr Mg Pr Mg Mg Mg Pr Mg Pr Mg Mg Mg", "substrate_atoms": 32, "positions_from_the_learned_potential_A": [[0.0, 1.77, 6.76], [1.53, 0.89, 8.99], [-3.07, 5.31, 10.24], [-0.0, 1.77, 11.51], [1.53, 0.89, 13.73], [0.01, 1.77, 15.94], [-3.06, 5.31, 17.19], [1.54, 0.86, 18.46], [-1.53, 4.42, 6.76], [-0.0, 3.54, 8.99], [-1.53, 2.66, 10.24], [-1.53, 4.43, 11.51], [-0.0, 3.54, 13.73], [-1.53, 4.43, 15.94], [-1.53, 2.66, 17.19], [-0.01, 3.55, 18.46], [3.07, 1.77, 6.76], [4.6, 0.89, 8.99], [0.0, 5.31, 10.24], [3.07, 1.77, 11.51], [4.6, 0.89, 13.73], [3.06, 1.77, 15.94], [0.0, 5.31, 17.19], [4.6, 0.88, 18.43], [1.53, 4.42, 6.76], [3.07, 3.54, 8.99], [1.53, 2.66, 10.24], [1.53, 4.43, 11.51], [3.07, 3.54, 13.73], [1.54, 4.42, 15.94], [1.54, 2.65, 17.22], [3.09, 3.55, 18.46], [-1.54, 4.41, 33.56], [1.53, 2.65, 33.22], [4.61, 0.88, 32.45], [3.07, 3.53, 30.6], [1.53, 0.88, 30.6], [0.0, 3.54, 30.6], [4.6, 0.88, 28.7], [-1.53, 4.42, 28.08], [1.54, 2.65, 27.45], [0.0, 5.31, 25.56], [-1.53, 2.65, 25.56], [-3.07, 5.31, 25.56], [1.53, 2.65, 23.88], [4.6, 0.88, 23.15], [-1.53, 4.42, 22.03], [0.03, 1.78, 20.8], [1.54, 4.39, 20.8], [3.04, 1.78, 20.8]], "relaxed_positions_A": [[0.0, 1.77, 6.76], [1.53, 0.89, 8.99], [-3.07, 5.31, 10.24], [0.0, 1.77, 11.51], [1.53, 0.89, 13.73], [-0.0, 1.78, 15.96], [-3.07, 5.31, 17.22], [1.54, 0.87, 18.46], [-1.53, 4.42, 6.76], [-0.0, 3.54, 8.99], [-1.53, 2.66, 10.24], [-1.53, 4.43, 11.51], [0.0, 3.54, 13.73], [-1.54, 4.43, 15.96], [-1.54, 2.66, 17.22], [-0.02, 3.55, 18.47], [3.07, 1.77, 6.76], [4.6, 0.89, 8.99], [0.0, 5.31, 10.24], [3.07, 1.77, 11.51], [4.6, 0.89, 13.73], [3.06, 1.78, 15.96], [-0.0, 5.31, 17.22], [4.61, 0.88, 18.43], [1.53, 4.42, 6.76], [3.07, 3.54, 8.99], [1.53, 2.66, 10.24], [1.53, 4.43, 11.51], [3.07, 3.54, 13.73], [1.53, 4.43, 15.96], [1.53, 2.66, 17.25], [3.09, 3.55, 18.46], [-1.53, 4.41, 33.7], [1.54, 2.64, 33.37], [4.62, 0.88, 32.6], [3.08, 3.53, 30.75], [1.54, 0.88, 30.75], [0.01, 3.53, 30.75], [4.61, 0.88, 28.85], [-1.52, 4.42, 28.22], [1.55, 2.65, 27.6], [0.01, 5.31, 25.71], [-1.52, 2.65, 25.71], [-3.06, 5.31, 25.71], [1.55, 2.65, 23.92], [4.61, 0.88, 23.26], [-1.54, 4.43, 22.26], [0.03, 1.79, 20.86], [1.54, 4.39, 20.86], [3.04, 1.78, 20.85]], "largest_force_eV_per_A": 0.079}, "run_times": ["structure search with the learned potential PET-MAD and D3 (50 atoms): 168 s on 16 vCPUs (AMD EPYC).", "r²SCAN+rVV10 relaxation of a slab in our DFT code, 7 runs (18 to 50 atoms): 19 to 272 s each on 16 vCPUs (AMD EPYC, Intel Xeon).", "r²SCAN+rVV10 single point of a slab in our DFT code, 7 runs (18 to 50 atoms): 21 to 138 s each on 16 vCPUs (AMD EPYC, Intel Xeon)."]}